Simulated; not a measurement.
{"formula": "Ca2Ga2O2Se3", "space_group": "P-3m1", "property": "one free layer's structure and bands, and the energy to peel it off the crystal", "method": {"name": "r²SCAN+rVV10, with HSE06 for the gap that is marked so", "program": "dft", "known_error": "In our tests its exfoliation energies lay within the wide scatter of measurements for three crystals and 35% under the one measurement for a fourth, the gaps of 11 monolayers were on average a fifth narrower than tunnelling spectra give on a substrate (which itself narrows them), and the ionisation energies of three dichalcogenides were within 0.15 eV of the usual values on a substrate, so that with the narrow gaps their affinities came out 0.4 to 0.6 eV too large, while wide-gap BN's ionisation energy was 1.5 eV too small. Those tests were all without HSE06."}, "notes": ["The layer's values leave out spin–orbit coupling.", "The shortest contact between the crystal's layers is Se–Se.", "The layer was relaxed with about 14 Å of vacuum between its images, keeping its symmetry, and wasn't tested for distortions or unstable vibrations. Its cell is converged to about 0.3% by its stress, with any steps made between relaxations in fixed cells.", "The space group and the ground state are the bulk crystal's, as are the sizes of the errors in the later notes, though their warnings about the method hold for the layer too."], "caution": "Some of these results are doubtful; see the notes after them.", "values": {"exfoliation_energy_meV_per_Å2": 15.4, "exfoliation_energy_meV_per_atom": 22, "layer_band_gap_eV": 0.47, "layer_gap_is_direct": true, "layer_valence_top_at": "Γ", "layer_conduction_bottom_at": "Γ", "layer_band_gap_hse06_eV": 0.86, "layer_ionisation_energy_eV": 4.08, "layer_electron_affinity_eV": 3.61, "layer_magnetic_order": "none", "layer_thickness_between_outermost_nuclei_Å": 11.49, "layer_strain_when_freed_percent": 0.0, "layer_spacing_in_the_crystal_Å": 14.81, "shortest_contact_between_layers_Å": 3.98}, "structure": {"free_layer": {"layer_group_in_its_standard_setting": "p-3m1", "cell": {"a": 3.812, "b": 3.812, "gamma": 120.0}, "columns": ["element", "x", "y", "height_Å"], "atoms": [["Ca", 0.3333, 0.6667, -1.826], ["Ca", 0.6667, 0.3333, 1.826], ["Ga", 0.6667, 0.3333, -4.651], ["Ga", 0.3333, 0.6667, 4.651], ["O", 0.6667, 0.3333, -2.877], ["O", 0.3333, 0.6667, 2.877], ["Se", 0.3333, 0.6667, -5.747], ["Se", 0.0, 0.0, 0.0], ["Se", 0.6667, 0.3333, 5.747]], "relaxed_in": "r²SCAN+rVV10"}, "bulk_crystal": {"cell": {"a": 3.812, "c": 14.807}, "sites": [["Ca", "2d", "1/3", "2/3", 0.1233], ["Ga", "2d", "1/3", "2/3", 0.6859], ["O", "2d", "1/3", "2/3", 0.8057], ["Se", "1a", 0, 0, 0], ["Se", "2d", "1/3", "2/3", 0.3881]], "relaxed_in": "r²SCAN+rVV10", "starting_structure": "a calculated one, made by putting other elements into a structure from the Materials Project or the Crystallography Open Database and relaxing it with the learned potential PET-OMat"}}, "ground_state": {"method": "r²SCAN+rVV10", "program": "dft", "energy_above_hull_meV_per_atom": 70, "magnetic_order": "none"}, "notes_on_the_results": {"notes": ["Where the edges lie is less sure than the gap, since other valleys may come close.", "In HSE06, by the DFT code, at the same positions and without spin–orbit coupling, the layer's gap is 0.86 eV, direct or nearly so. The crystal's gap in HSE06 is 0.66 eV.", "The remaining notes are on the crystal's structure and ground state.", "In r²SCAN+rVV10, a gap as narrow as this crystal's is often half the real one, or less."]}, "run_times": {"this_property": ["r²SCAN+rVV10 single point, 4 runs (9 atoms): from 8 s (192 k-points) to 13 s (64 k-points, cell with vacuum) on 4 vCPUs (AMD EPYC), summing to 44 s.", "r²SCAN+rVV10 single point (9 atoms, 192 k-points): 8 s on 16 vCPUs (AMD EPYC).", "r²SCAN+rVV10 relaxation in a fixed cell, 2 runs (9 atoms, 64 k-points, cell with vacuum): 10 s (2 steps) and 15 s (5 steps) on 4 vCPUs (AMD EPYC).", "r²SCAN+rVV10 single point with band energies (9 atoms, 64 k-points, bands at 71 k-points, cell with vacuum): 9 s on 16 vCPUs (AMD EPYC).", "r²SCAN+rVV10 single point with band energies (9 atoms, 64 k-points, bands at 8 k-points, cell with vacuum): 15 s on 4 vCPUs (AMD EPYC).", "HSE06 single point, 2 runs (9 atoms, 98 k-points): 17 s and 22 s (cell with vacuum) on 16 vCPUs (AMD EPYC).", "HSE06 single point with band energies (9 atoms, 98 k-points, bands at 4 k-points): 29 s on 16 vCPUs (AMD EPYC).", "Together these used 28 vCPU-minutes."]}}